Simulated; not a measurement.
{"formula": "MgMnTeO6", "space_group": "P312", "property": "piezoelectric response", "method": {"name": "r²SCAN+U (U = 1.7 eV on Mn), from the Berry phases and stresses of strained cells, the Born charges and the vibrations at Γ, at 0 K, with those charges from Berry phases, and with the electronic permittivity in HSE06, in its magnetic order and averaged over that order's domains", "program": "dft", "known_error": "In our tests of r²SCAN on three crystals like wurtzite, d₃₃ was 2 to 20% from the measured one, and a soft crystal's coefficients, or those whose electrons' and atoms' parts largely cancel, can be much further off; none of those tests was on a magnet."}, "notes": ["Perturbation theory here doesn't take r²SCAN with spin, so the electronic permittivity, on which k² and g rest in part, is HSE06's. In our tests HSE06's electronic permittivity was 5% below the measured one in MnO, and 7 to 25% below PBEsol+U's in four oxides.", "The coefficients are the independent ones of one structural domain, in Voigt's notation, with x along a and y in the plane of a and b. e is for a held strain, and d for a free crystal. Both change sign in the inverted crystal.", "The values leave out spin–orbit coupling.", "The remaining notes are on the crystal's structure and ground state.", "In our tests on oxides, the gap in r²SCAN with a U missed measured ones by 0.5 eV on average, and was about as often too wide as too narrow.", "r²SCAN+U can choose the wrong magnetic order, or give one to a crystal that really has none."], "values": {"largest_longitudinal_e_C_per_m2": 0.18, "largest_longitudinal_d_pC_per_N": 1.0, "largest_shear_d_pC_per_N": 3.2, "size_of_hydrostatic_d_pC_per_N": 0.0, "largest_longitudinal_g_mV_m_per_N": 8.8, "largest_thickness_coupling_k2_percent": 0.1, "largest_shear_thickness_coupling_k2_percent": 0.5, "largest_clamped_film_e31f_C_per_m2": 0.33, "largest_harvesting_figure_GPa": 0.99, "e_C_per_m2": {"e14": 0.15, "e22": -0.18}, "d_pC_per_N": {"d14": 2.9, "d22": -1.0}, "elastic_constants_GPa": {"C11": 322, "C12": 118, "C13": 63.5, "C33": 169, "C44": 58.2, "C15": 7.4}}, "structure": {"cell": {"a": 4.97, "c": 4.535}, "sites": [["Mg", "1a", 0, 0, 0], ["Mn", "1d", "1/3", "2/3", 0.5], ["Te", "1f", "2/3", "1/3", 0.5], ["O", "6l", 0.0035, 0.3578, 0.7298]], "relaxed_in": "r²SCAN+U (U = 1.7 eV on Mn)", "starting_structure": "a calculated one, made by putting other elements into a structure from the Materials Project or the Crystallography Open Database and relaxing it with the learned potential PET-OMat"}, "ground_state": {"method": "r²SCAN+U", "program": "dft", "energy_above_hull_meV_per_atom": 0, "magnetic_order": "antiferromagnetic"}, "notes_on_the_results": {"notes": ["The longitudinal e is largest in size along the lattice's [1 −1 0], at −0.18 C/m². Of that, +0.12 comes from the electrons with the atoms held, and −0.30 from the atoms' shifts, to which the vibration at 499 cm⁻¹ (78% O and 21% Mn, by kinetic energy) gives −0.26.", "A plate's most nearly longitudinal thickness vibration has a coupling k² of up to 0.1%, with the plate's normal along the lattice's [1 −1 0]. Along it, the static permittivity with the cell held is 12.7, and the stiffness against stretching is 322 GPa. A shear thickness vibration's k² is up to 0.5%, with the normal along (x, y, z) = (0.85, 0.00, 0.52). Its motion is along (x, y, z) = (0.00, 1.00, 0.00), with an e of 0.20 C/m² in size and a stiffness at zero field of 83.6 GPa. The static permittivity along that normal is 11.4.", "In a film that its substrate holds in the plane, the transverse coefficient e₃₁,f, which is the charge on its faces for a stretch in the plane, is up to 0.33 C/m² in size, with the film's normal along the lattice's [1 −1 0]. With that normal, e₃₁,f is +0.33 C/m² for a stretch along (x, y, z) = (0.44, 0.76, 0.47), against −0.05 for one across that. Of the +0.33, +0.02 comes from the electrons with the atoms held, and +0.31 from the atoms' shifts, to which the vibration at 347 cm⁻¹ (76% O and 24% Te, by kinetic energy) gives +0.36. The harvesting figure e₃₁,f²/ε is up to 0.99 GPa, with the normal along the lattice's [1 −1 0], where the film's relative permittivity is 12.7.", "In size, the largest longitudinal d is 1.0 pC/N, along the lattice's [1 −1 0]. The largest voltage coefficient g of a plate with electrodes on its faces, which is d over the free crystal's permittivity, both along its normal, is 8.8 mV m/N, along the lattice's [1 −1 0]. The largest shear coefficient of any cut is 3.2 pC/N in size, with the field along (x, y, z) = (−0.96, 0.00, 0.30), and the shear in the plane normal to the field. The crystal isn't polar, so an equal pressure on all sides gives no polarisation.", "For comparison, the crystal was relaxed again and calculated wholly in PBEsol, with a U of 3.9 eV on Mn. Its volume there is 0.6% larger. Its gap on the k-mesh is then 2.09 eV. That gives a largest longitudinal e of 0.18 C/m² and d of 1.0 pC/N. That relaxation, and any run in PBEsol with phonons or Berry phases, count in this record's times, but not in its values."]}, "run_times": {"this_property": ["r²SCAN+U finite-difference Γ-point phonons with their ground state (18 atoms, 90 k-points, spin-polarised): 4.4 min on 16 vCPUs (AMD EPYC).", "r²SCAN+U single point with Berry-phase polarisation, 35 runs (18 atoms, spin-polarised): from 9 s (80 k-points) to 34 s (150 k-points) on 16 vCPUs (AMD EPYC), summing to 14 min.", "r²SCAN+U single point with Berry-phase polarisation, 2 runs (18 atoms, 80 k-points, spin-polarised): 22 s each on 4 vCPUs (AMD EPYC).", "HSE06 single point (18 atoms, 24 k-points, spin-polarised): 25 s on 16 vCPUs (AMD EPYC).", "HSE06 DFPT permittivity and Born charges with their ground state (18 atoms, 24 k-points, further k-points of its own for the field's response, spin-polarised): 4.6 min on 16 vCPUs (AMD EPYC).", "PBEsol+U single point (18 atoms, 45 k-points, spin-polarised): 11 s on 4 vCPUs (AMD EPYC).", "PBEsol+U single point (18 atoms, 196 k-points, spin-polarised): 15 s on 16 vCPUs (AMD EPYC).", "PBEsol+U relaxation (18 atoms, 45 k-points, spin-polarised, 6 steps): 8 s on 16 vCPUs (AMD EPYC).", "PBEsol+U single point with band energies, 3 runs (18 atoms, 196 k-points, spin-polarised): from 17 s (bands at 41 k-points) to 23 s (bands at 107 k-points) on 16 vCPUs (AMD EPYC), summing to 59 s.", "PBEsol+U DFPT Γ-point phonons, permittivity and Born charges with their ground state (18 atoms, 90 k-points, further k-points of its own for the field's response, spin-polarised): 91 s on 16 vCPUs (AMD EPYC).", "PBEsol+U single point with Berry-phase polarisation, 5 runs (18 atoms, 80 k-points, spin-polarised): 21 to 27 s each on 4 vCPUs (AMD EPYC), summing to 2.0 min.", "PBEsol+U single point with Berry-phase polarisation, 4 runs (18 atoms, 80 k-points, spin-polarised): 10 to 13 s each on 16 vCPUs (AMD EPYC), summing to 47 s.", "Together these used 7.3 vCPU-hours."]}}